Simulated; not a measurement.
{"formula": "C12H10Cl2HgN4", "space_group": "P-1", "property": "orbital make-up of the electronic states", "method": {"name": "r²SCAN+rVV10, with Löwdin's projections of the states", "program": "our DFT code", "known_error": "In our tests on 61 crystals, our DFT code and VASP agreed within 0.05 eV on a centre and 1 point on a share nine times in ten, but another choice of orbitals often changes a share by 10 to 60% of itself, and typically moves a centre by 0.1 eV, or by 0.3 for an early metal's d and 0.7 for a metal's p."}, "notes": ["Our DFT code projects the states on free atoms' orbitals, made orthogonal by Löwdin's method, and our own script averages over energy, so counts and shares are approximate.", "A shell's centre is the mean energy of the middle 80% of its filled states, over all its element's atoms, and its marks are the means around their 10% and 90% points. Its count includes its share of the bonds, so a formally empty shell has one too.", "What a shell has below the lowest energy that is counted, as in the 2s bands of N, O and F, is left out, so its count can be short.", "Energies are from the valence-band top, and states are counted down to −12 eV, or −17 for Hg 5d. A shell may have gaps between its marks, so its centre is a mean and needn't be a level. Weight in a distant band can pull a mark far out, and the centre too.", "The shares of the highest filled and the lowest empty state are means over any states that are degenerate with them. Those within 0.3 eV can differ, since a flatter band nearby can outweigh that state.", "The rest of the states lies in shells that aren't named, such as most elements' outer s, or in no orbital, as between the atoms. Most metals' empty p shells aren't projected on, so their neighbours' counts and shares take in part of that weight.", "These states are calculated without spin–orbit coupling, which would split Hg 5d.", "The remaining notes are on the crystal's structure and ground state.", "The gap in r²SCAN+rVV10 is typically 20 to 30% too narrow, by our tests."], "values": {"filled_shells": {"Hg 5d": {"electrons_per_atom": 9.9, "centre_eV": -5.22, "lower_mark_eV": -6.0, "upper_mark_eV": -3.2}, "C 2p": {"electrons_per_atom": 2.8, "centre_eV": -4.68, "lower_mark_eV": -9.4, "upper_mark_eV": -0.8}, "N 2p": {"electrons_per_atom": 3.2, "centre_eV": -4.36, "lower_mark_eV": -9.8, "upper_mark_eV": -0.7}, "H 1s": {"electrons_per_atom": 0.7, "centre_eV": -5.48, "lower_mark_eV": -9.5, "upper_mark_eV": -2.9}, "Cl 3p": {"electrons_per_atom": 5.6, "centre_eV": -1.38, "lower_mark_eV": -3.7, "upper_mark_eV": -0.5}}, "shares_within_0.3_eV_of_the_valence_band_top_percent": {"C 2p": 43, "N 2p": 25, "Cl 3p": 21, "Hg 5d": 5, "H 1s": 2, "the rest": 5}, "shares_within_0.3_eV_of_the_conduction_band_bottom_percent": {"N 2p": 48, "C 2p": 44, "Cl 3p": 1, "H 1s": 1, "the rest": 5}, "shares_of_the_highest_filled_state_percent": {"C 2p": 38, "N 2p": 26, "Cl 3p": 22, "Hg 5d": 7, "H 1s": 2, "the rest": 5}, "shares_of_the_lowest_empty_state_percent": {"N 2p": 49, "C 2p": 44, "H 1s": 2, "the rest": 5}}, "structure": {"cell": {"a": 7.66, "b": 8.823, "c": 10.919, "alpha": 102.89, "beta": 96.69, "gamma": 110.5}, "sites": [["Hg", "2i", 0.0177, 0.4189, 0.2972], ["C", "2i", 0.1779, 0.0816, 0.27], ["C", "2i", 0.2116, 0.1379, 0.151], ["C", "2i", 0.2117, 0.3396, 0.0485], ["C", "2i", 0.2491, 0.9434, 0.5932], ["C", "2i", 0.265, 0.0504, 0.0502], ["C", "2i", 0.2705, 0.2628, 0.9453], ["C", "2i", 0.2686, 0.1116, 0.6048], ["C", "2i", 0.2957, 0.1148, 0.946], ["C", "2i", 0.4022, 0.9031, 0.6304], ["C", "2i", 0.4009, 0.7936, 0.3124], ["C", "2i", 0.4227, 0.9609, 0.3219], ["C", "2i", 0.4429, 0.2458, 0.6516], ["N", "2i", 0.1173, 0.7885, 0.2511], ["N", "2i", 0.1836, 0.2791, 0.1495], ["N", "2i", 0.2105, 0.6945, 0.2686], ["N", "2i", 0.242, 0.949, 0.2816], ["H", "2i", 0.0255, 0.0334, 0.2696], ["H", "2i", 0.11, 0.8417, 0.5527], ["H", "2i", 0.1437, 0.1371, 0.5761], ["H", "2i", 0.1854, 0.4531, 0.0502], ["H", "2i", 0.25, 0.1893, 0.3554], ["H", "2i", 0.2916, 0.318, 0.8665], ["H", "2i", 0.2826, 0.9342, 0.0517], ["H", "2i", 0.3387, 0.0485, 0.8666], ["H", "2i", 0.3863, 0.774, 0.6211], ["H", "2i", 0.4583, 0.3744, 0.6585], ["Cl", "2i", 0.2138, 0.4522, 0.4965], ["Cl", "2i", 0.2612, 0.6507, 0.8575]], "relaxed_in": "r²SCAN+rVV10", "starting_structure": "a measured one from the Crystallography Open Database"}, "ground_state": {"method": "r²SCAN+rVV10", "program": "our DFT code", "energy_above_hull_meV_per_atom": 284, "magnetic_order": "none"}, "notes_on_the_results": {"notes": ["The remaining notes are on the crystal's structure and ground state.", "Its volume ends 5% smaller than in the measured structure from which it began. The calculation leaves out thermal and zero-point expansion."]}, "run_times": {"this_property": ["Our DFT code, r²SCAN+rVV10 single point with density of states (58 atoms, 48 k-points, 336-point k-mesh for the density of states): 2.8 min on 16 vCPUs (AMD EPYC)."]}}